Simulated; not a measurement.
{"formula": "Sc6Ni5Pd", "space_group": "Cmmm", "property": "orbital make-up of the electronic states", "method": {"name": "r²SCAN, with Löwdin's projections of the states", "program": "our DFT code", "known_error": "In our tests on 61 crystals, our DFT code and VASP agreed within 0.05 eV on a centre and 1 point on a share nine times in ten, but another choice of orbitals often changes a share by 10 to 60% of itself, and typically moves a centre by 0.1 eV, or by 0.3 for an early metal's d and 0.7 for a metal's p."}, "notes": ["Our DFT code projects the states on free atoms' orbitals, made orthogonal by Löwdin's method, and our own script averages over energy, so counts and shares are approximate.", "A shell's centre is the mean energy of the middle 80% of its filled states, over all its element's atoms, and its marks are the means around their 10% and 90% points. Its count includes its share of the bonds, so a formally empty shell has one too.", "Energies are from the Fermi level, and states are counted down to −12 eV, or −17 for Sc 3d. A shell may have gaps between its marks, so its centre is a mean and needn't be a level. Weight in a distant band can pull a mark far out, and the centre too.", "Densities of states are of both spins, and are converged to about 5%, except beside narrow peaks and in dips. Those at the Fermi level are averaged over about 0.1 eV, so beside a steep edge they take in its tail.", "The rest of the states lies in shells that aren't named, such as most elements' outer s, or in no orbital, as between the atoms. Most metals' empty p shells aren't projected on, so their neighbours' counts and shares take in part of that weight.", "The d shell of Sc is wide enough to take in part of the neighbours' states, so its weight in the filled states and at the Fermi level can be too high."], "values": {"filled_shells": {"Sc 3d": {"electrons_per_atom": 1.9, "centre_eV": -2.23, "lower_mark_eV": -4.0, "upper_mark_eV": -0.4}, "Ni 3d": {"electrons_per_atom": 8.9, "centre_eV": -2.07, "lower_mark_eV": -2.8, "upper_mark_eV": -1.2}, "Pd 4d": {"electrons_per_atom": 9.3, "centre_eV": -3.98, "lower_mark_eV": -4.5, "upper_mark_eV": -2.6}}, "states_at_the_fermi_level_per_eV_per_atom": 0.64, "mean_states_per_eV_per_atom_in_ranges_from_the_fermi_level": {"−1.5 to 0 eV": 0.62, "−0.3 to 0 eV": 0.63, "0 to 0.3 eV": 0.68, "0 to 1.5 eV": 1.0}, "shares_at_the_fermi_level_percent": {"Sc 3d": 43, "Ni 3d": 30, "Pd 4d": 2, "the rest": 25}, "states_at_the_fermi_level_per_eV_per_atom_of_its_element": {"Sc 3d": 0.55, "Ni 3d": 0.46, "Pd 4d": 0.17}}, "structure": {"cell": {"a": 4.479, "b": 13.436, "c": 6.375}, "sites": [["Sc", "4k", 0, 0, 0.2434], ["Sc", "8n", 0, 0.3302, 0.2468], ["Ni", "2b", 0.5, 0, 0], ["Ni", "4i", 0, 0.1644, 0], ["Ni", "4j", 0, 0.1676, 0.5], ["Pd", "2c", 0.5, 0, 0.5]], "relaxed_in": "r²SCAN", "starting_structure": "a calculated one from the Alexandria database"}, "ground_state": {"method": "r²SCAN", "program": "our DFT code", "energy_above_hull_meV_per_atom": 7, "magnetic_order": "none"}, "notes_on_the_results": {"notes": ["Within 1.5 eV of the Fermi level the density of states, per eV and atom and averaged over about 0.1 eV, is highest (1.91) at +1.20 eV. It stays above half of that from +0.83 to +1.43 eV. Within 1.5 eV of the Fermi level it is lowest (0.36) at the upper end of that range."]}, "run_times": {"this_property": ["Our DFT code, r²SCAN single point with density of states (12 atoms, 486 k-points, 2,816-point k-mesh for the density of states): 56 s on 16 vCPUs (AMD EPYC)."]}}